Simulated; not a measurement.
{"formula": "Ni2VSn", "space_group": "Fm-3m", "property": "relaxed structure and ground state", "method": {"name": "PBEsol", "program": "VASP 6.6.1", "in_general": "The crystal is relaxed with density functional theory in VASP, a plane-wave PAW code, using PBEsol, a GGA functional, with spin. DFT starts from a learned potential's guess (PET-MAD or PET-OMat) where that lies near the starting structure, and from the starting structure too where the guess goes far. A few collinear magnetic orders are tried wherever a moment survives, and the relaxation keeps the starting symmetry unless such an order lowers it. All this is at 0 K, for perfectly ordered crystals, without zero-point energy, spin–orbit coupling, a Hubbard U or long-range dispersion forces. VASP gives the energies, forces and stresses, and our own optimiser moves the atoms and the cell, with the stress corrected for the finite cutoff."}, "values": {"volume_Å3_per_atom": 13.31, "density_g_per_cm3": 8.96, "formation_energy_eV_per_atom": -0.146, "band_gap_eV": 0.0, "magnetic_order": "antiferromagnetic", "net_spin_moment_μB_per_formula_unit": 0.0, "largest_atomic_spin_moment_μB": 0.86}, "structure": {"cell": {"a": 5.971}, "sites": [["Ni", "8c", 0.25, 0.25, 0.25], ["V", "4a", 0, 0, 0], ["Sn", "4b", 0.5, 0.5, 0.5]], "relaxed_in": "PBEsol", "starting_structure": "a measured one from the Crystallography Open Database", "before_relaxation": {"space_group": "Fm-3m", "cell": {"a": 6.035}, "sites": [["Ni", "8c", 0.25, 0.25, 0.25], ["V", "4a", 0, 0, 0], ["Sn", "4b", 0.5, 0.5, 0.5]]}}, "measured": ["Measured at an unlisted temperature: a = 6.035 Å (Dopovidi Akademii Nauk Ukrains'koi RSR, page 1606, 1963; COD 1522212). The relaxed volume is 3.1% smaller."], "notes_on_the_results": {"notes": ["Relaxed Ni₂VSn: space group Fm-3m, 4 atoms in the primitive cell, 13.31 Å³ per atom, 8.96 g/cm³", "Neighbours: Ni has 4 Sn at 2.59 Å, 4 V at 2.59 Å and 6 Ni at 2.99 Å. V has 8 Ni at 2.59 Å and 6 Sn at 2.99 Å. Sn has 8 Ni at 2.59 Å and 6 V at 2.99 Å.", "Formation energy: −0.146 eV per atom, from ferromagnetic fcc Ni (space group Fm-3m), bcc V (space group Im-3m) and white Sn (space group I4_1/amd; PBEsol puts this form 30 meV per atom lower than grey Sn).", "Magnetism: antiferromagnetic, with no net moment. Spins are opposed in half of the V–V pairs at 4.22 Å and in all at 5.97 Å. The spins form alternating (111) layers, 3.4 Å apart. The moments within atomic spheres, whose radii are about 0.4 of each atom's shortest bond and so grow with it, are Ni ±0.03, V ±0.86 μB. DFT often gives a metal weak moments that the real one lacks, so these may not be real.", "This is the lowest state found from eight collinear starts. On the structure relaxed from parallel spins, rougher runs with fewer k-points give the states these energies in meV per V, by the share of V–V pairs that are opposed: this order (half at 4.22 Å), −9.3; no moments, 0; 2/3 at 4.22 Å (0.6 μB on V), +1.3; parallel (0.6 μB on V), +6.4. With the full k-points, and relaxed only where that promised a gain, this state lies 11.6 meV per V below the state without moments. This order promised next to none, so its structure is the one to which the parallel start relaxed.", "Band gap (PBEsol): none, so it is a metal. The density of states at the Fermi level, averaged over about 0.1 eV, is 1.16 per eV per atom."]}, "run_times": {"this_calculation": ["VASP, PBEsol single point, 11 runs: from 11 s (4 atoms, 432 k-points, light settings) to 11 min (8 atoms, 1,372 k-points, spin-polarised) on 16 vCPUs, summing to 19 min.", "The learned potential PET-OMat, finite-difference Hessian to precondition DFT's relaxation, 5 runs (4 atoms): 6 to 8 s each on 4 vCPUs (AMD EPYC), summing to 36 s.", "VASP, PBEsol relaxation, 6 runs (4 atoms): from 74 s (7×7×7 k-mesh, spin-polarised, 2 steps) to 2.5 min (7×7×7 k-mesh, spin-polarised, 5 steps) on 16 vCPUs, summing to 11 min.", "VASP, PBEsol single point with band energies (8 atoms, 1,372 k-points, bands at 150 k-points, spin-polarised): 16 min on 16 vCPUs (AMD EPYC).", "Together these used 12 vCPU-hours."]}}